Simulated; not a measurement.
{"formula": "Ba2LaPd4Sn3", "space_group": "P-4m2", "property": "electric field gradients and quadrupole couplings", "method": {"name": "r²SCAN", "program": "our DFT code", "known_error": "In our tests on 74 crystals, 83 quadrupole couplings of various elements lay typically 10% from the measured ones, and within 25% four times in five, though small ones can be far off."}, "notes": ["The gradients are for atoms at rest. Vzz is the tensor's principal value of largest size. A coupling is the size of eQVzz/h, for the isotope's tabulated quadrupole moment Q (Stone, IAEA, INDC(NDS)-0833, 2021). A site's number counts its element's sites in the structure's order.", "Spin–orbit coupling is left out, which can move the gradients at and beside Sn. In our tests it moved some heavy elements' by next to nothing, and Bi's in Bi₂Se₃ by over half."], "caution": "Some of these results are doubtful; see the notes after them.", "structure": {"cell": {"a": 4.806, "c": 11.185}, "sites": [["Ba", "2g", 0, 0.5, 0.2709], ["La", "1a", 0, 0, 0], ["Pd", "1c", 0.5, 0.5, 0.5], ["Pd", "1d", 0, 0, 0.5], ["Pd", "2g", 0, 0.5, 0.8553], ["Sn", "1b", 0.5, 0.5, 0], ["Sn", "2g", 0, 0.5, 0.6132]], "relaxed_in": "r²SCAN", "starting_structure": "a calculated one from the Alexandria database"}, "values": {"sites": {"Ba": {"Vzz_1e21_V_per_m2": -4.45, "asymmetry": 0.85, "isotope": "137Ba", "quadrupole_coupling_size_MHz": 25.4, "highest_NQR_line_MHz": 14.1}, "La": {"Vzz_1e21_V_per_m2": 23.8, "asymmetry": 0.0, "Vzz_axis": "along c", "isotope": "139La", "quadrupole_coupling_size_MHz": 119, "highest_NQR_line_MHz": 25.4}, "Pd1": {"Vzz_1e21_V_per_m2": 5.96, "asymmetry": 0.0, "isotope": "105Pd", "quadrupole_coupling_size_MHz": 95.2, "highest_NQR_line_MHz": 28.5}, "Pd2": {"Vzz_1e21_V_per_m2": 1.86, "asymmetry": 0.0, "isotope": "105Pd", "quadrupole_coupling_size_MHz": 29.6, "highest_NQR_line_MHz": 8.89}, "Pd3": {"Vzz_1e21_V_per_m2": 20.9, "asymmetry": 0.27, "isotope": "105Pd", "quadrupole_coupling_size_MHz": 333, "highest_NQR_line_MHz": 98.5}, "Sn1": {"Vzz_1e21_V_per_m2": 7.92, "asymmetry": 0.0}, "Sn2": {"Vzz_1e21_V_per_m2": 3.2, "asymmetry": 0.62}}}, "ground_state": {"method": "r²SCAN", "program": "our DFT code", "energy_above_hull_meV_per_atom": 58, "magnetic_order": "none"}, "notes_on_the_results": {"notes": ["The gradient at Pd1, Pd2 and Pd3 is what is left of large parts that cancel. In our repeats of gradients over 0.3 × 10²¹ V/m² that passed our other checks, our DFT code's and VASP's sizes differed by over a quarter at 3 of 36 sites of Pd and 12 of 55 of Pt.", "At Ba, Pd1, Pd2, Pd3, Sn1 and Sn2, a coarser mesh of k-points may change the gradient by up to a quarter, or by 0.04 × 10²¹ V/m² where it is small.", "Where the asymmetry is near 1, Vzz's sign and axis say little."]}, "run_times": {"this_property": ["Our DFT code, r²SCAN single point with electric field gradients, 2 runs (10 atoms): 29 s (726 k-points) and 37 s (1,440 k-points) on 16 vCPUs (AMD EPYC)."]}}